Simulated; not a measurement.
{"formula": "TlSCN", "space_group": "Pbcm", "property": "spin–orbit splittings at the band edges", "method": {"name": "r²SCAN with spin–orbit coupling", "program": "dft", "known_error": "In our tests on 11 semiconductors with no atom heavier than tellurium, r²SCAN's split-off energies were typically 5% under the measured ones (in Carrier and Wei, arXiv:cond-mat/0403409), while its gaps are usually too narrow, and its spin splittings have had only one test against measurement (Sakano et al., arXiv:1205.3005)."}, "notes": ["The bands, and so the gap, were made self-consistent with spin–orbit coupling, with no atom moved.", "The crystal has an inversion, which with time reversal keeps every level twofold, so no band's spins are split.", "Coordinates of k are in the reciprocal axes of the conventional cell.", "The remaining notes are on the crystal's structure and ground state.", "The gap in r²SCAN is typically 20 to 30% too narrow, by our tests.", "With spin–orbit coupling a gap in r²SCAN is usually too narrow, so it needn't be nearer the real one than the gap without."], "values": {"r²SCAN_gap_without_the_coupling_eV": 2.29, "r²SCAN_gap_with_the_coupling_eV": 2.04, "valence_top_at": "Γ", "conduction_bottom_at": "near k = (0.5, 0.42, 0)", "valence_spin_splitting_meV": 0, "valence_spin_splitting_coefficient_α_eV_Å": 0, "conduction_spin_splitting_meV": 0, "conduction_spin_splitting_coefficient_α_eV_Å": 0}, "structure": {"cell": {"a": 6.81, "b": 6.78, "c": 7.526}, "sites": [["Tl", "4c", 0.2083, 0.25, 0], ["C", "4d", 0.2382, 0.7193, 0.25], ["N", "4d", 0.118, 0.5937, 0.25], ["S", "4d", 0.4032, 0.8936, 0.25]], "relaxed_in": "r²SCAN", "starting_structure": "a calculated one from the Materials Cloud three-dimensional crystals database, as copied in the data set Massive Atomic Diversity"}, "ground_state": {"method": "r²SCAN", "program": "dft", "energy_above_hull_meV_per_atom": 165, "magnetic_order": "none"}, "notes_on_the_results": {"notes": ["Without the coupling, neither edge is a threefold level that lies clear of the other bands, so no split-off energy is given."]}, "run_times": {"this_property": ["r²SCAN+SOC single point with band energies (16 atoms, 36 k-points, with a search for the band edges over many further k-points): 12 s on 16 vCPUs (AMD EPYC)."]}}